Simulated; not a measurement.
{"material": "amorphous SiO₂/largely crystalline HfO₂ with an oxide layer of 50% Mg and 50% Tm, at 3.6×10¹⁴ cations/cm²", "family": "thinner and thicker dipole layers between amorphous silica and largely crystalline hafnia", "design": {"dopant": "Mg", "codopant": "Tm", "share": 50, "cations": 4}, "added_cations_1e14_per_cm2": {"Mg": 1.81, "Tm": 1.81}, "method": "Learned potentials made this structure. NEP89 quenched the two films, and PET-MAD relaxed them, and then, with every mass set to 25 u, melted the middle of the stack at 5000 K, held it at 3200 K for 4.5 ps, cooled it to 1400 K in 9 ps and then to 100 K, and relaxed it. r²SCAN in our DFT code at 500 eV (PAW, Γ point, dipole correction) then relaxed it for up to 12 steps, towards 0.12 eV/Å. Atoms tagged 0 stayed where the potentials put them, and those tagged 2 moved as one body. The undoped stacks' and crystalline oxides' values were calculated beforehand in our DFT code, with the same PAW files. A threshold shift is the vacuum step of a blank, which is the same stack with a layer of HfO₂, less this stack's. The learned potential is poor for open 4f shells, so it melted Lu in place of Tm, and only the DFT relaxation tells the two apart. There Tm is trivalent, with its 4f electrons held in the core, so their levels are left out of the gap. The blank's layer has as many cations as this one. What HSE06 adds to the blank is taken from a blank with eight. No cell was tested for whether bonds still join the silica to the hafnia.", "check_against_measurements": "At this dose the method failed its check. With La, Al and Y, mean shifts from the blank were 0.165 V off, where predicting no shift gives 0.166, though the three came out in the measured order. From the stack with no layer, which wasn't the check's zero, they were 0.05 V off. The measured values were interpolated or scaled from other doses, and the other elements and quantities are unchecked at this one. Measured with Mg alone, in other stacks: −0.2 V (Ritzenthaler et al., ICICDT 2015) and −0.5 V (Sato et al., VLSI Symposium 2008), both at unknown doses. No measured shift was compared for Tm.", "limits": "There is no silicon channel, gate metal or fixed charge, and the layer was put at the interface by hand. The potentials have no explicit long-range electrostatics. PET-MAD's energies favour large dipoles more than r²SCAN's do, so it probably exaggerates differences between layers. The slab's free faces can set its gap. The melt's height is fixed by an assumed volume for each oxide, which the added thickness mostly repeats.", "note": "This is one small glass. Its step scatters from glass to glass by 0.6 to 1.2 V, depending on the layer, so only the mean of many is a prediction. A state's shares are as our DFT code divides it among the atoms, and another division would give other shares.", "caution": "Some of these results are doubtful; see the notes after them.", "zero_of_the_shifts": "The blank only adds HfO₂ to HfO₂, which should shift nothing, yet its vacuum step lies 0.21 ± 0.05 V from that of the stack with no layer, for an unknown cause. So the zero of these shifts is unsure by about that much, and those from the blank were mostly more negative than the measured ones.", "threshold_shift_of_all_cells_V": {"mean": -0.26, "standard_error": 0.084, "cells": 127, "mean_from_the_stack_with_no_layer": -0.047}, "r2SCAN": {"vacuum_step_hafnia_less_silica_eV": -1.824, "slab_gap_eV": 4.045, "highest_filled_state_shares": {"Si": 0.03, "O": 0.95, "Hf": 0.01, "Tm": 0.01, "Mg": 0.01}, "lowest_empty_state_shares": {"Si": 0.0, "O": 0.4, "Hf": 0.6, "Tm": 0.0, "Mg": 0.0}, "threshold_shift_V": 0.168, "largest_force_left_eV_per_angstrom": 0.204, "dopants": {"Mg": {"effective_coordination_number": 3.76, "oxygen_bond_angstrom": 1.973, "share_of_its_oxygens_on_Si": 1.0, "share_of_its_oxygens_on_Hf": 0.25}, "Tm": {"effective_coordination_number": 5.99, "oxygen_bond_angstrom": 2.28, "share_of_its_oxygens_on_Si": 0.5, "share_of_its_oxygens_on_Hf": 0.6}}, "Si_O_Si_bridges": 40, "oxygens_on_one_Si": 15, "O_O_bonds": 0}, "structure_from_the_learned_potentials": {"cell_angstrom": [10.5, 10.5, 28.0], "elements": "Si O O Si O O Si O O O O O O O O O O O Si Si O Si O O O O Si Si O O Si O O Si Si O Si O Si Si O O O O Si Si O O O O O O O Si Si O O O Si Si Si O O Si O O O Si O O O Si O O O O Hf O O O O Hf O O O O Hf O O O O O O Hf O Hf O O Hf O O O O Hf Hf Hf Hf Hf O Hf Hf Hf Hf O Hf Hf Hf O Hf O O O O Hf O Hf O O O O O O O O O O Hf O O Hf O Hf O O O Tm O O Mg O O Tm Mg", "tags": "001001101000110110010000100110111011001001111000011011011100100101110101111211211112112222121222212212221121211121221122111221112212122211222112111111111", "positions_angstrom": [[9.808, 4.388, 6.258], [6.827, 3.411, 8.052], [9.647, 7.222, 12.507], [0.954, 9.727, 6.705], [6.502, 7.398, 5.709], [4.927, 6.479, 10.044], [2.882, 4.509, 9.459], [2.878, 5.903, 8.614], [8.4, 7.464, 10.071], [0.759, 0.532, 5.719], [5.803, 4.938, 6.261], [9.678, 7.114, 7.713], [0.847, 5.327, 16.71], [3.048, 2.182, 11.726], [9.866, 4.404, 7.872], [3.46, 8.524, 9.522], [7.606, 2.178, 13.287], [4.779, 7.23, 7.546], [6.358, 0.833, 6.693], [6.123, 1.71, 13.801], [8.28, 4.0, 5.863], [10.03, 7.358, 6.15], [0.396, 3.266, 5.765], [7.738, 0.859, 7.592], [4.909, 2.756, 14.067], [0.888, 8.255, 6.024], [6.811, 3.658, 6.455], [9.822, 7.31, 10.888], [3.067, 10.011, 11.678], [4.859, 0.7, 7.409], [10.348, 4.438, 9.475], [5.462, 8.968, 11.38], [4.744, 9.149, 13.952], [3.263, 0.778, 7.844], [5.789, 3.394, 9.26], [3.209, 4.843, 11.018], [3.914, 7.117, 8.889], [10.159, 9.804, 7.727], [5.857, 9.604, 12.852], [6.037, 6.415, 6.904], [4.265, 3.652, 8.87], [7.843, 2.922, 16.772], [6.256, 2.996, 10.68], [1.426, 3.865, 9.345], [4.291, 6.034, 11.513], [0.844, 1.93, 6.57], [7.196, 6.24, 8.063], [6.655, 10.052, 5.712], [10.175, 5.834, 5.583], [9.556, 0.398, 12.304], [10.498, 5.979, 10.181], [2.39, 1.992, 7.133], [1.038, 0.701, 10.596], [2.603, 0.952, 10.886], [7.415, 8.677, 6.106], [0.001, 8.79, 10.646], [9.395, 3.554, 10.372], [3.349, 0.916, 9.435], [9.21, 0.554, 8.239], [8.287, 7.394, 8.481], [10.189, 10.376, 10.936], [6.299, 2.237, 5.848], [8.869, 8.301, 5.462], [3.892, 8.727, 11.088], [10.222, 1.77, 7.77], [9.741, 8.628, 15.003], [7.317, 9.271, 13.402], [0.962, 4.975, 15.077], [7.6, 8.695, 7.749], [9.047, 0.428, 9.836], [2.43, 9.941, 7.373], [0.041, 7.765, 13.79], [2.563, 8.578, 15.548], [9.647, 0.087, 18.857], [5.624, 0.713, 12.589], [6.28, 8.977, 22.527], [3.278, 2.564, 15.465], [9.962, 2.548, 18.142], [2.782, 8.979, 22.529], [8.421, 0.266, 16.558], [2.791, 5.272, 18.931], [9.67, 9.252, 16.991], [6.482, 0.78, 15.066], [4.526, 6.574, 20.524], [2.856, 0.248, 18.926], [1.111, 8.815, 13.236], [4.525, 2.576, 22.101], [9.778, 6.538, 22.486], [1.028, 9.298, 20.715], [2.778, 3.724, 22.538], [6.308, 5.675, 18.881], [6.276, 1.283, 22.471], [0.732, 6.387, 14.342], [2.779, 10.414, 20.995], [1.02, 1.328, 20.516], [6.28, 10.414, 20.998], [4.524, 1.323, 20.515], [6.313, 2.798, 18.804], [9.78, 10.418, 21.001], [9.78, 8.981, 22.533], [2.318, 4.167, 14.776], [4.529, 9.296, 20.71], [8.029, 1.327, 20.519], [4.53, 7.83, 22.105], [2.776, 9.634, 13.941], [8.182, 6.728, 18.406], [1.026, 2.576, 22.106], [2.996, 9.341, 17.249], [6.273, 3.725, 22.528], [1.099, 6.306, 18.444], [9.497, 4.092, 16.912], [8.048, 1.488, 18.278], [8.031, 7.83, 22.106], [10.07, 7.69, 18.206], [6.276, 5.164, 21.004], [2.777, 5.165, 21.011], [1.03, 1.25, 18.365], [9.738, 5.255, 18.844], [1.029, 7.832, 22.11], [9.776, 1.285, 22.476], [2.353, 2.308, 17.329], [2.499, 7.717, 18.331], [7.747, 8.342, 17.381], [9.778, 5.168, 21.012], [8.032, 6.576, 20.523], [4.363, 6.579, 18.332], [4.804, 5.489, 16.814], [6.317, 0.26, 18.577], [8.029, 4.05, 20.718], [8.032, 9.299, 20.713], [4.833, 2.843, 16.786], [2.779, 6.537, 22.482], [10.173, 3.97, 15.053], [2.774, 1.283, 22.466], [1.028, 4.051, 20.723], [6.282, 6.534, 22.476], [6.25, 4.2, 17.313], [4.834, 8.338, 17.528], [4.524, 4.047, 20.713], [8.026, 2.578, 22.105], [9.776, 3.727, 22.538], [4.636, 1.537, 18.339], [4.349, 0.298, 16.772], [1.024, 6.579, 20.528], [7.973, 5.458, 16.871], [6.222, 9.687, 16.501], [1.004, 10.195, 17.084], [3.449, 7.394, 11.929], [8.22, 2.475, 11.42], [5.164, 5.249, 12.528], [2.569, 0.953, 14.616], [8.536, 0.255, 14.131], [4.356, 3.46, 12.276]]}, "structure_after_r2SCAN": {"cell_angstrom": [10.5, 10.5, 28.0], "elements": "Si O O Si O O Si O O O O O O O O O O O Si Si O Si O O O O Si Si O O Si O O Si Si O Si O Si Si O O O O Si Si O O O O O O O Si Si O O O Si Si Si O O Si O O O Si O O O Si O O O O Hf O O O O Hf O O O O Hf O O O O O O Hf O Hf O O Hf O O O O Hf Hf Hf Hf Hf O Hf Hf Hf Hf O Hf Hf Hf O Hf O O O O Hf O Hf O O O O O O O O O O Hf O O Hf O Hf O O O Tm O O Mg O O Tm Mg", "tags": "001001101000110110010000100110111011001001111000011011011100100101110101111211211112112222121222212212221121211121221122111221112212122211222112111111111", "positions_angstrom": [[9.808, 4.388, 6.258], [6.827, 3.411, 8.052], [9.636, 6.885, 12.378], [0.954, 9.727, 6.705], [6.502, 7.398, 5.709], [4.908, 6.456, 10.07], [2.886, 4.507, 9.46], [2.878, 5.903, 8.614], [8.406, 7.398, 10.066], [0.759, 0.532, 5.719], [5.803, 4.938, 6.261], [9.678, 7.114, 7.713], [1.025, 4.78, 16.322], [2.994, 2.196, 11.737], [9.866, 4.404, 7.872], [3.583, 8.568, 9.483], [7.584, 2.262, 13.227], [4.779, 7.23, 7.546], [6.358, 0.833, 6.693], [6.144, 1.612, 13.678], [8.28, 4.0, 5.863], [10.03, 7.358, 6.15], [0.396, 3.266, 5.765], [7.738, 0.859, 7.592], [4.9, 2.562, 14.015], [0.888, 8.255, 6.024], [6.811, 3.658, 6.455], [9.856, 7.228, 10.814], [3.286, 10.016, 11.629], [4.859, 0.7, 7.409], [10.403, 4.444, 9.434], [5.719, 8.877, 11.306], [5.076, 8.887, 13.901], [3.263, 0.778, 7.844], [5.792, 3.423, 9.258], [3.111, 4.927, 11.028], [3.914, 7.117, 8.889], [10.159, 9.804, 7.727], [6.134, 9.482, 12.8], [6.037, 6.415, 6.904], [4.265, 3.652, 8.87], [8.126, 2.272, 16.403], [6.317, 3.115, 10.663], [1.457, 3.824, 9.304], [4.263, 6.034, 11.537], [0.844, 1.93, 6.57], [7.196, 6.24, 8.063], [6.655, 10.052, 5.712], [10.175, 5.834, 5.583], [9.718, 0.263, 12.382], [10.606, 5.994, 10.04], [2.39, 1.992, 7.133], [1.12, 0.567, 10.597], [2.656, 0.933, 10.898], [7.415, 8.677, 6.106], [0.0, 8.718, 10.66], [9.459, 3.626, 10.396], [3.38, 0.945, 9.431], [9.21, 0.554, 8.239], [8.287, 7.394, 8.481], [10.23, 10.315, 10.944], [6.299, 2.237, 5.848], [8.869, 8.301, 5.462], [4.136, 8.786, 10.992], [10.222, 1.77, 7.77], [10.012, 7.618, 14.999], [7.554, 9.28, 13.533], [1.101, 4.312, 14.722], [7.6, 8.695, 7.749], [9.1, 0.382, 9.843], [2.43, 9.941, 7.373], [0.182, 7.109, 13.612], [2.887, 7.874, 15.251], [9.851, -0.571, 18.538], [5.8, 0.555, 12.485], [6.511, 8.33, 22.199], [3.308, 1.918, 15.311], [10.053, 1.91, 18.024], [3.013, 8.332, 22.201], [8.599, -0.355, 16.226], [3.014, 4.665, 18.585], [9.824, 8.569, 16.71], [6.542, 0.711, 14.967], [4.757, 5.927, 20.197], [3.059, -0.265, 18.564], [1.219, 8.23, 13.137], [4.756, 1.929, 21.773], [10.009, 5.891, 22.158], [1.259, 8.652, 20.388], [3.009, 3.078, 22.21], [6.512, 4.983, 18.537], [6.507, 0.636, 22.144], [0.857, 5.626, 13.837], [3.01, 9.767, 20.668], [1.252, 0.681, 20.188], [6.511, 9.767, 20.671], [4.755, 0.676, 20.187], [6.608, 2.136, 18.43], [10.01, 9.771, 20.674], [10.011, 8.334, 22.206], [2.502, 3.576, 14.369], [4.76, 8.65, 20.382], [8.26, 0.68, 20.192], [4.761, 7.183, 21.778], [2.952, 8.983, 13.684], [8.383, 6.096, 18.065], [1.257, 1.929, 21.778], [3.221, 8.724, 16.931], [6.504, 3.078, 22.201], [1.333, 5.71, 18.106], [9.769, 3.431, 16.714], [8.254, 0.838, 17.971], [8.262, 7.183, 21.778], [10.246, 7.064, 17.98], [6.508, 4.518, 20.677], [3.008, 4.518, 20.683], [1.151, 0.573, 18.043], [10.007, 4.617, 18.525], [1.26, 7.185, 21.783], [10.007, 0.639, 22.148], [1.975, 1.836, 16.799], [2.733, 7.124, 18.045], [7.905, 7.697, 17.045], [10.009, 4.521, 20.684], [8.263, 5.929, 20.196], [4.608, 5.969, 17.969], [5.072, 4.898, 16.444], [6.571, -0.425, 18.348], [8.26, 3.403, 20.391], [8.263, 8.652, 20.385], [4.73, 2.311, 16.777], [3.01, 5.89, 22.154], [10.387, 3.213, 14.798], [3.005, 0.636, 22.139], [1.258, 3.405, 20.396], [6.512, 5.888, 22.148], [6.436, 3.536, 16.943], [5.062, 7.731, 17.147], [4.755, 3.4, 20.386], [8.258, 1.932, 21.778], [10.007, 3.08, 22.21], [4.966, 0.816, 18.096], [4.567, -0.297, 16.466], [1.255, 5.932, 20.2], [8.227, 4.773, 16.589], [6.4, 9.09, 15.856], [1.195, 9.496, 16.783], [3.596, 7.522, 11.933], [8.11, 2.847, 11.428], [4.974, 5.257, 12.672], [2.724, 0.287, 14.412], [8.675, 0.569, 14.161], [3.8, 3.636, 12.732]]}, "notes_on_the_results": {"known_limit": "Where our DFT code holds a lanthanide's 4f shell in the core, it uses pslibrary's PAW files with an added f projector. That projector was set by agreement with VASP, so a repeat in VASP isn't wholly independent. "}, "run_times": ["melt and quench of 2 cells with the learned potential PET-MAD, 64 runs (153 atoms): 1,889 to 3,567 s each on 4 vCPUs (AMD EPYC, Intel Xeon).", "r²SCAN relaxation in our DFT code, 128 runs (153 atoms): 100 to 646 s each on 16 vCPUs (AMD EPYC, Intel Xeon).", "HSE06 single point in our DFT code, 4 runs (153 atoms): 414 to 759 s each on 16 vCPUs (AMD EPYC)."]}